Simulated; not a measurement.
{"formula": "C", "space_group": "Fd-3m", "property": "a first look at the mean thermal expansion and, from orthorhombic up, each axis's", "method": {"name": "quasi-harmonic phonons in a learned potential, starting from the crystal as relaxed in r²SCAN", "program": "the learned potential PET-MAD", "settings": {"potential": "PET-MAD"}, "run_in": "PET-MAD", "by_quantity": ["bulk modulus: PET-MAD, Reuss's bound at 300 K, on a structure that the potential relaxed and DFT didn't", "Grüneisen parameter, linear thermal expansion: PET-MAD, quasi-harmonic to first order, on a structure that the potential relaxed and DFT didn't, at 300 K", "heat capacity: PET-MAD, quasi-harmonic to first order, at constant pressure, on a structure that the potential relaxed and DFT didn't, at 300 K", "mean linear thermal expansion: PET-MAD, quasi-harmonic to first order, on a structure that the potential relaxed and DFT didn't"], "in_general": "The potential, not DFT, relaxes the crystal, whose phonons are calculated with it pulled and pushed. Grüneisen's relation gives the expansion, at the volume of 0 K. A potential's phonons can change erratically with strain. Which axis expands most is often wrong. The potential gives the forces and stresses. Our own scripts relax the crystal and take its compliance and force constants by finite differences, phonopy interpolates those, and the scripts sum over the modes.", "caveats": ["This first-order formula was chosen here over the full quasi-harmonic one because it matched measured expansions better, and this crystal may have been among those compared."]}, "structure": {"origin_choice": 2, "cell": {"a": 3.56}, "sites": [["C", "8a", 0.125, 0.125, 0.125]], "relaxed_in": "r²SCAN", "starting_structure": "a measured one from the Crystallography Open Database"}, "values": {"mean_linear_thermal_expansion_at_300_K_by_a_learned_potential_in_10⁻⁶/K": 1.3, "mean_linear_thermal_expansion_from_300_to_1000_K_by_a_learned_potential_in_10⁻⁶/K": 3.5, "mean_Grüneisen_parameter_at_300_K_by_a_learned_potential": 0.81, "thermal_pressure_coefficient_at_300_K_by_a_learned_potential_in_MPa/K": 1.56, "Reuss_bulk_modulus_at_300_K_by_a_learned_potential_in_GPa": "402.3 (and 415.1 at 0 K without vibrations)", "heat_capacity_at_constant_pressure_at_300_K_by_a_learned_potential_in_J/(K·mol_of_atoms)": 6.6, "thermal_expansion_along_a_at_300_K_by_a_learned_potential_in_10⁻⁶/K": 1.3, "thermal_expansion_along_b_at_300_K_by_a_learned_potential_in_10⁻⁶/K": 1.3, "thermal_expansion_along_c_at_300_K_by_a_learned_potential_in_10⁻⁶/K": 1.3}, "notes_on_the_results": {"notes": ["Thermal expansion, quasi-harmonic to first order, in the learned potential PET-MAD, which learned r²SCAN. The potential itself relaxed the crystal, to 5.62 Å³ per atom, and every value here is for that structure, which DFT didn't relax. The phonons are on a dense mesh, with the crystal pulled and pushed a little. It leaves out electrons, spins, defects, melting and other changes of phase, and any anharmonicity beyond the modes' shift with strain.", "At 300 K the mean linear coefficient is 1.3 × 10⁻⁶/K. The mean coefficient is 0.0 at 100 K, 0.4 at 200 K, 2.2 at 400 K, 3.0 at 500 K, 4.0 at 700 K, 4.7 at 1000 K and 5.1 at 1300 K, and averages 3.5 from 300 to 1000 K. The modes and the stiffness are kept as at 0 K, so a real crystal's coefficient usually rises further when hot.", "At 300 K the coefficient is the mean Grüneisen parameter, 0.81, times the heat capacity, 1.93 J/(K cm³), over three times the bulk modulus, 402.6 GPa by Reuss's bound, all at the volume that zero-point motion gives at 0 K. The first two multiply to the thermal pressure coefficient, by which the pressure rises at fixed volume: 1.56 MPa/K.", "The lowest third of the modes, at 633 cm⁻¹ on average, have a Grüneisen parameter of 0.63, and add 0.6 × 10⁻⁶/K to the mean coefficient. For the middle third (1006 cm⁻¹) those are 1.11 and 0.4, and for the highest (1197 cm⁻¹) 1.04 and 0.2.", "Zero-point motion changes the static crystal's volume by +1.20%, and warming to 300 K by a further +0.03%. That takes the bulk modulus from the static crystal's 415.1 GPa to 402.3. The heat capacity at 300 K is 6.6 J/(K·mol of atoms) at constant volume, and 6.6 at constant pressure."]}, "run_times": {"this_calculation": ["The learned potential PET-MAD, relaxation (2 atoms): 15 s on 4 vCPUs (AMD EPYC).", "The learned potential PET-MAD, relaxation, and quasi-harmonic phonons in supercells (2-atom unit cell): 40 s on 4 vCPUs (AMD EPYC).", "Together these used 3.7 vCPU-minutes."]}}